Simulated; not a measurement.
{"formula": "Mg3TiNi2", "space_group": "Fd-3m", "property": "plasma frequency and Fermi velocity", "method": {"name": "r²SCAN", "program": "The DFT code and BoltzTraP2 26.3.1", "known_error": "In our tests on 28 metals, its plasma frequencies missed the measured ones by 13% in the median and were mostly too high, most of all in the magnets Fe and FeSn, at 1.7 and 2.6 times the measured."}, "notes": ["BoltzTraP2 interpolated the bands from 29 irreducible k-points. The sums over the Fermi surface are at 300 K, without spin–orbit coupling. The plasma frequency is Drude's, unscreened. All electrons are taken to have one mean free path λ, which isn't calculated. Correlations that make electrons heavier are left out."], "structure": {"origin_choice": 2, "cell": {"a": 11.562}, "sites": [["Mg", "48f", 0.4325, 0.125, 0.125], ["Ti", "16c", 0, 0, 0], ["Ni", "32e", 0.2043, 0.2043, 0.2043]], "relaxed_in": "r²SCAN", "starting_structure": "a calculated one from the Materials Project"}, "values": {"plasma_frequency_eV": 2.65, "rms_fermi_velocity_1e5_m_per_s": 3.11, "resistivity_times_mean_free_path_1e-16_ohm_m2": 22.9}, "ground_state": {"method": "r²SCAN", "program": "dft", "energy_above_hull_meV_per_atom": 0, "magnetic_order": "none"}, "notes_on_the_results": {"notes": ["On their own k-mesh, these sums have 0.45 states per eV and atom at the Fermi level."]}, "run_times": {"this_property": ["r²SCAN single point with band energies, 3 runs (24 atoms, 5×5×5 k-mesh): from 9 s (bands at 16 k-points) to 46 s (bands at 320 k-points) on 16 vCPUs (AMD EPYC), summing to 66 s.", "BoltzTraP2, band interpolation and Boltzmann transport, 2 runs (24 atoms, 9 bands): 2 s (16 irreducible k-points) and 2 s (29 irreducible k-points) on 4 vCPUs (Intel Xeon).", "Together these used 18 vCPU-minutes."]}}